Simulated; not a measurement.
{"formula": "Ag5Cu3HP4O16", "space_group": "C2/c", "property": "Bader charges", "method": {"name": "r²SCAN+U (U = 3 eV on Cu), with Bader's analysis of the density", "program": "our DFT code", "known_error": "In our tests on over 100 crystals, our DFT code's and VASP's mean charges of an element differed by 0.01 e in the median, and by about 0.3 e at most, in perchlorates, where our DFT code's match a calculation with all the electrons."}, "notes": ["Sites are numbered by element in the order of the structure's list, and are given only where an element's atoms differ by 0.05 e or more.", "A Bader charge is not an oxidation state: in a salt it's usually smaller, and in an alloy it also counts how the atoms share the space.", "Our own script averages the atoms' charges, and gives any maximum of the density on a bond between two like atoms of a non-metal or metalloid to those atoms.", "The remaining notes are on the crystal's structure and ground state.", "In our tests on ten oxides and oxychlorides of divalent Cu, the gap in r²SCAN with a U missed measured ones by 0.4 eV on average, and was from 1.0 too narrow to 0.4 too wide.", "r²SCAN+U can choose the wrong magnetic order, or give one to a crystal that really has none.", "Where Cu is beyond divalent, the gap and the moments can be false: r²SCAN with a U gave both to LaCuO₃, whose films are paramagnetic metals (Wang et al., arXiv:2504.07369, 2025)."], "caution": "The crystal's structure or ground state is in some doubt; see the notes after the results.", "structure": {"cell": {"a": 17.718, "b": 5.165, "c": 16.54, "beta": 114.41}, "sites": [["Ag", "4e", 0, 0.2462, 0.25], ["Ag", "8f", 0.1377, 0.2191, 0.1276], ["Ag", "8f", 0.177, 0.2473, 0.755], ["Cu", "4c", 0.25, 0.25, 0], ["Cu", "8f", 0.0998, 0.2114, 0.4746], ["H", "4e", 0, 0.7582, 0.25], ["P", "8f", 0.0048, 0.3101, 0.602], ["P", "8f", 0.2175, 0.2381, 0.3787], ["O", "8f", 0.0046, 0.3893, 0.1], ["O", "8f", 0.0347, 0.2223, 0.7018], ["O", "8f", 0.0754, 0.2094, 0.5783], ["O", "8f", 0.0804, 0.2048, 0.9549], ["O", "8f", 0.1305, 0.2686, 0.3765], ["O", "8f", 0.2131, 0.3014, 0.2865], ["O", "8f", 0.2206, 0.0735, 0.5513], ["O", "8f", 0.2493, 0.4564, 0.0969]], "relaxed_in": "r²SCAN+U (U = 3 eV on Cu)", "starting_structure": "a measured one from the Crystallography Open Database"}, "values": {"mean_charges_e": {"Ag": 0.72, "Cu": 1.31, "H": 0.67, "P": 3.86, "O": -1.48}, "charges_of_unlike_sites_e": {"Ag1": 0.75, "Ag2": 0.73, "Ag3": 0.7, "O1": -1.46, "O2": -1.48, "O3": -1.48, "O4": -1.53, "O5": -1.47, "O6": -1.48, "O7": -1.46, "O8": -1.46}, "mean_basin_volumes_Å3": {"Ag": 18.1, "Cu": 10.2, "H": 1.0, "P": 2.8, "O": 13.2}}, "ground_state": {"method": "r²SCAN+U", "program": "our DFT code", "energy_above_hull_meV_per_atom": 7, "magnetic_order": "ferrimagnetic", "kind_of_order_is_decided_in_this_method": false}, "notes_on_the_results": {"notes": ["The remaining notes are on the crystal's structure and ground state.", "The magnetic order is undecided, since the lowest states are too close to rank with confidence.", "The gap depends on the order: in r²SCAN+U and on the same k-points, another state, with opposed spins and no net moment, has a gap that is 0.05 eV wider."]}, "run_times": {"this_property": ["Our DFT code, r²SCAN+U single point with Bader charges (58 atoms, 80 k-points, spin-polarised): 8.6 min on 16 vCPUs (Intel Xeon)."]}}